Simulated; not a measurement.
{"formula": "TiNb5Ir2", "space_group": "P-4m2", "property": "surface energy and work function", "of": {"face": "(1 0 0)", "terminations": ["TiNbIr, with Nb at 1.28 Å beneath it as cut", "Nb, with Nb2Ir at 1.29 Å beneath it as cut"]}, "method": {"name": "r²SCAN on a slab", "program": "dft", "known_error": "In our r²SCAN tests, work functions were 0.2 eV too low on average and up to 0.7 (37 faces of 16 crystals), and five elements' mean surface energies within 21% of measurement; compounds' are untested."}, "notes": ["The surface stress is rough: in our test on one face of a metal, it went from 0.8 to 1.9 N/m with the mesh and the thickness.", "The cut breaks 19.1 Nb–Ir (2.84 to 2.87 Å), 19.1 Nb–Nb (2.56 to 3.14 Å), 15.3 Ti–Nb (3.13 Å) and 3.8 Ti–Ir (2.87 Å) bonds per nm², for the two new faces together.", "The slab's two sides differ, so its energy and stress are their means, and any pair of numbers is in the order of the terminations.", "The slab is bare and stoichiometric. A learned potential (PET-OMat) chose its cut and starting positions, from which r²SCAN relaxed it, with its middle held. A reconstruction may have been missed, and no other thickness was tried.", "The values leave out spin–orbit coupling."], "values": {"mean_surface_energy_J_per_m2": 2.72, "work_function_eV": [4.34, 3.79], "mean_tensile_surface_stress_averaged_over_directions_N_per_m": 3.1, "outer_atoms_move_out_from_slab_middle_A": [{"Ti": -0.16, "Nb": -0.09, "Ir": -0.24}, {"Nb": -0.13}]}, "structure": {"cell": {"a": 5.129, "c": 5.108}, "sites": [["Ti", "1a", 0, 0, 0], ["Nb", "1d", 0, 0, 0.5], ["Nb", "4k", 0.2494, 0.5, 0.2464], ["Ir", "2g", 0, 0.5, 0.7494]], "relaxed_in": "r²SCAN", "starting_structure": "a calculated one from the Open Quantum Materials Database", "slab": {"atoms": 24, "thickness_A": 15.4, "surface_cell": {"a": 5.11, "b": 5.13, "gamma": 90.0}}}, "ground_state": {"method": "r²SCAN", "program": "dft", "energy_above_hull_meV_per_atom": 0, "magnetic_order": "none"}, "notes_on_the_results": {"notes": ["Another cut of this face gives 2.72 J/m², as the mean of its two sides."]}, "run_times": {"this_property": ["The learned potential PET-OMat, first guess at the structure, which DFT may not use (8 atoms): 11 s on 4 vCPUs (AMD EPYC).", "The learned potential PET-OMat, screening and relaxations of candidate slabs, 3 runs (at most 112 atoms): from 40 s (1 face) to 2.3 min (12 faces) on 16 vCPUs, summing to 3.7 min.", "r²SCAN relaxation in a fixed cell, 6 runs (cell with vacuum): from 43 s (48 atoms, 25 k-points, 6 steps) to 4.6 min (48 atoms, 24 k-points, 7 steps) on 16 vCPUs, summing to 12 min.", "r²SCAN single point, 8 runs: from 35 s (16 atoms, 832 k-points) to 2.6 min (24 atoms, 88 k-points, cell with vacuum) on 16 vCPUs, summing to 12 min.", "r²SCAN single point, 3 runs (8 atoms): from 37 s (1,573 k-points) to 60 s (1,584 k-points) on 4 vCPUs, summing to 2.6 min.", "Together these used 7.7 vCPU-hours.", "These runs were for 6 cuts of its faces together."]}}